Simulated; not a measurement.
{"formula": "TiGeO4", "space_group": "I-4m2", "property": "barrier to an ion's migration", "of": {"ion": "Ti", "charge": 4, "mechanism": "interstitial", "path": "the easiest"}, "method": {"name": "r²SCAN in a supercell, on paths from nudged elastic bands in the learned potential PET-MAD", "program": "The DFT code, with UPET 0.3.1 and ASE 3.30 for the paths", "known_error": "For insulators' own interstitials we have compared only four barriers with measurements, and plain r²SCAN was 0.2 to 0.4 eV too low for F in three fluorites, and 0.06 for Ag in AgBr; the highest of those barriers is about 1.0 eV."}, "notes": ["The barrier is the least energy, above the lowest form of one isolated interstitial, at which the hops that were found join into an endless path. The energy to make the interstitial, its binding to other defects, and zero-point motion are left out.", "The potential's own figures and the hops' lengths come from structures that the learned potential PET-MAD relaxed and DFT didn't. The potential was trained on r²SCAN, and has no notion of charge.", "Within one search, any second potential only recalculates the energies, with no atom moved, and its figures aren't given here.", "The search follows a limited number of forms and hops, and can miss a lower path.", "Fixed settings of the search for hops, unless a run says otherwise: BFGS relaxes the defect's forms to 0.015 eV/Å or for 150 steps, whichever comes first. Each hop is first relaxed halfway along, in up to 5 of the roomiest ways past the atoms in between. Only hops that may bear on a barrier, and a few more, get a band, by one of those ways. Another way gets one only if its middle lies below that band's top, so a lower way can be missed. A band starts with 5 to 9 images between its ends, and has springs of 1 eV/Å² and the improved tangent. FIRE moves it to 0.3 eV/Å or for 25 steps, and then, with its top image climbing and looser limits for the others, to 0.04 eV/Å or for 80 steps. A band that passes a resting place is split there. A top image that hasn't settled is then moved on its own, by BFGS. A hop is given up if its ends relax to other places, if over 0.12 eV/Å is left on its top image, or if an atom jumps over 2.2 Å between images. In a larger cell BFGS relaxes each form and saddle to 0.01 eV/Å or for 110 steps, with a saddle kept from moving along its unstable mode, or along its band if none is found. It counts as lost there if its fastest atom's distance to one of its 4 nearest neighbours changes by over 0.3 Å. Any band still running 120 minutes into the search is stopped, and so is any relaxation at 180 minutes.", "Fixed settings of the denser bands in PET-MAD: up to 12 hops that still have no saddle, and may decide the easiest path or the barrier that was asked for, get such bands from two starts, and keep the lower. Those have 7 to 35 images between their ends, whatever number the run has set, and springs of 5 eV/Å². FIRE moves them whole for up to 250 steps, and only then do their top images climb, by BFGS. They are given up 220 minutes into the search, and in this potential the search's other two limits on time are 180 minutes longer than usual.", "Fixed settings of DFT's correction of a hop: it takes up to 10 quasi-Newton steps, which start from the potential's force constants and move no atom over 0.2 Å. They end once the next is predicted to change the energy by under 0.02 eV, or 0.06 after the last that is allowed, and that change is added. A saddle whose first forces reach 0.15 eV/Å (rms) is also tested by a step off it, if any step is left.", "The remaining notes are on the crystal's structure and ground state.", "The gap in r²SCAN is typically 20 to 30% too narrow, by our tests."], "caution": "Some of these results are doubtful; see the notes after them.", "values": {"barrier_eV": 1.9, "path_crosses_the_crystal": "in the ab plane", "hops_calculated_in_DFT": [{"between": "form A and form B", "length_Å": 2.42, "direction": "in the bc plane", "saddle_above_the_lowest_form_eV": 1.9}], "energy_above_the_lowest_form_eV": {"form A": 0.0, "form B": 1.17}, "neighbours_of_the_moving_ion": {"at_the_limiting_saddle": "6 O at 1.83 to 2.11 Å and 2 Ge at 2.60 Å", "nearest_other_atom_there": "Ti at 2.69 Å", "nearest_O_there_had_they_not_moved": "1.83 to 2.41 Å"}, "by_the_learned_potential_alone": {"barrier_without_size_correction_eV": null, "energies_along_the_limiting_hop_without_size_correction_eV": [0.0, 0.25, 0.51, 0.78, 1.0, 0.48, 0.26], "limiting_hop_bows_by_Å": 0.2}}, "structure": {"cell": {"a": 3.702, "c": 9.611}, "sites": [["Ti", "2a", 0, 0, 0], ["Ge", "2c", 0, 0.5, 0.25], ["O", "4e", 0, 0, 0.2089], ["O", "4f", 0, 0.5, 0.0539]], "relaxed_in": "r²SCAN", "starting_structure": "a calculated one from the Alexandria database"}, "ground_state": {"method": "r²SCAN", "program": "dft", "energy_above_hull_meV_per_atom": 57, "magnetic_order": "none"}, "notes_on_the_results": {"notes": ["The supercell has 54 atoms and repeats every 9.2 Å, with the crystal's lattice held. The interstitial is made by adding Ti⁴⁺, against a uniform background charge, so no polaron goes with it. A real interstitial may take a lower charge than that.", "As the potential relaxes it in this supercell, without DFT, the interstitial can rest in several forms. Form A is at (0.50, 0.00, 0.32), with 5 O at 1.91 to 2.00 Å, 4 Ge at 2.87 Å and 2 Ti at 2.59 Å. Form B, which is 0.26 eV higher, is at (0.00, 0.00, 0.50), with 5 O at 1.87 to 2.06 Å, 1 more O at 2.66 Å and 4 Ti at 2.72 Å.", "The barrier isn't corrected for the strain between the defect and its periodic copies, which is often worth 0.1 eV. The potential's correction, from a cell of 324 atoms (15.7 Å), wasn't applied, since the potential misses r²SCAN's energy for a form or saddle here by over 0.2 eV. With the larger cell's energies, the potential's own barrier would go from 1.00 to 1.71 eV. No elastic band was run there, and its forms and saddles were only relaxed again, so one of them may have turned into another.", "On the potential's interstitial and saddle, r²SCAN found forces of 1.64 eV/Å (rms). Relaxing them in r²SCAN moved atoms by up to 0.53 Å. That took 4 steps for the interstitial and 9 steps for the saddle.", "Of 2 candidate hops, the potential has a finished band for each. With no correction for the cell's size, it has the limiting hop's top at 1.00 eV. The lowest hop that this calculation left to the potential is one from form A to form A, of 1.44 Å along c, with its top at 1.05 eV.", "No barrier is given for all three directions, since DFT didn't settle the saddle in 10 steps from the learned potential's structure.", "The potential's own barrier has no value, since the interstitial's forms shift against each other by 0.63 eV between supercells of 54 and 324 atoms. Taken as they stand, its energies give 1.00 eV in this supercell."]}, "run_times": {"this_property": ["The learned potential PET-MAD, relaxations and nudged elastic bands for an interstitial's hops, then single points of the smaller cell in PET-OMat (55 atoms, at least 2 paths, minima and saddles relaxed again with 325 atoms): 7.0 min on 16 vCPUs (AMD EPYC).", "The learned potential PET-MAD, finite-difference Hessian to precondition DFT's steps, 3 runs (55 atoms): 39 to 40 s each on 4 vCPUs (AMD EPYC), summing to 2.0 min.", "r²SCAN single point, 20 runs (55 atoms, 1 k-point, charged cell): 9 to 29 s each on 4 vCPUs (Intel Xeon), summing to 5.5 min.", "Together these used 2.4 vCPU-hours."]}}